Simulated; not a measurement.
{"formula": "Zn3In2Se6", "space_group": "R3", "property": "point defect", "of": {"defect": "Se on Zn's site"}, "method": {"name": "DD-RSH-CAM supercell at one k-point, with the atoms held where r²SCAN+rVV10 left them after a search in PBEsol, and corrected for its size", "program": "VASP 6.6.1, with our DFT code for the band gap and the permittivities, and pydefect 0.10.1 for the correction"}, "notes": ["Charges from +4 to −2 were calculated, in a supercell of 55 atoms whose images lie 10.4 Å apart. There, at one mean-value k-point, away from Γ, VASP relaxed 26 defect structures with PBEsol, and then, with r²SCAN+rVV10, the best at each charge that the defect held. A relaxation stops, often at its first step in the second functional, once it is predicted to gain under 4 meV more in the first or 8 meV in the second, and that gain is counted. One that runs out of steps may have up to 50 meV left. The size correction (after Kumagai and Oba) uses a static permittivity of 9.7 to 11.1 by axis.", "Only the nearest neighbours are listed, so longer bonds may be left out.", "The remaining notes are on the crystal's structure and ground state.", "The gap in r²SCAN+rVV10 is typically 20 to 30% too narrow, by our tests."], "caution": "Some of these results are doubtful; see the notes after them.", "values": {"host_band_gap_eV": 2.31, "stable_charges": [2, 1, 0, -2], "further_charges_may_be_stable": true, "transition_levels": [{"charges": "+2/+1", "above_valence_band_eV": 0.3, "below_conduction_band_eV": 2.01}, {"charges": "+1/0", "above_valence_band_eV": 0.61, "below_conduction_band_eV": 1.7}, {"charges": "0/-2", "above_valence_band_eV": 1.88, "below_conduction_band_eV": 0.43}]}, "structure": {"cell": {"a": 6.956, "c": 19.848}, "sites": [["Zn", "9b", 0.0016, 0.3139, 0], ["In", "3a", 0, 0, 0.1632], ["In", "3a", 0, 0, 0.4964], ["Se", "3a", 0, 0, 0.2957], ["Se", "3a", 0, 0, 0.6279], ["Se", "3a", 0, 0, 0.9503], ["Se", "9b", 0.0363, 0.3699, 0.456]], "relaxed_in": "r²SCAN+rVV10", "starting_structure": "a calculated one, made by putting other elements into a structure from the Materials Project or the Crystallography Open Database and relaxing it with the learned potential PET-OMat"}, "ground_state": {"method": "r²SCAN+rVV10", "program": "our DFT code", "energy_above_hull_meV_per_atom": 19, "magnetic_order": "none"}, "notes_on_the_results": {"notes": ["VASP then ran DD-RSH-CAM on five of the defect's structures and on the perfect cell, with the atoms held. Those are the states that were stable in r²SCAN or might become so, and the hybrid hasn't tested any other charge. The valence-band top is the perfect cell's highest level, moved by r²SCAN's step from its k-point to the true top, and the gap of 2.3 eV is DD-RSH-CAM's by our DFT code. DD-RSH-CAM's share of exact exchange falls from 100% at short range to 15% at long range, which is the inverse of the crystal's electronic permittivity, and is half way between at 0.4 Å.", "As the Fermi level rises through the gap, the defect's charge goes from +2 to +1, then 0, then −2. (+2/+1) lies 0.30 eV above the valence-band top and 2.01 eV below the conduction-band bottom. (+1/0) lies 0.61 eV above the valence-band top and 1.70 eV below the conduction-band bottom. (0/−2) lies 1.88 eV above the valence-band top and 0.43 eV below the conduction-band bottom. It takes more than one electron at once, but there the charge −1 lies 0.03 eV higher, so near that a negative U isn't shown.", "Counting from the valence-band top, the study from r²SCAN+rVV10's energies, in HSE06's gap of 1.9 eV, has (+2/+1) at 0.10 eV; (+1/0) at 0.44 eV; (0/−2) at 1.55 eV. That puts (+2/+1) 1.79 eV, (+1/0) 1.44 eV and (0/−2) 0.34 eV below HSE06's conduction-band bottom.", "At a charge of +2, it has 4 Se at 2.43 to 2.69 Å, where Zn had 4 Se at 2.39 to 2.52 Å. At a charge of +1, with one unpaired electron and 86% of the atoms' spin on two Se, it has 3 Se at 2.42 to 2.69 Å, where Zn had 4 Se at 2.39 to 2.52 Å (of which 1 Se is now 3.04 Å away), and lies 0.4 Å off the site. At a charge of 0, it has 3 Se at 2.44 to 2.67 Å, where Zn had 4 Se at 2.39 to 2.52 Å (of which 1 Se is now 3.39 Å away), and lies 0.8 Å off the site. At a charge of −2, it has 2 Se at 2.55 to 2.71 Å and 1 In at 2.58 Å, where Zn had 4 Se at 2.39 to 2.52 Å (of which 2 Se are now 3.29 to 3.40 Å away), and lies 1.2 Å off the site.", "That near the valence-band top, and at so high a charge, (+2/+1) may not lie in the gap at all, given the error of the correction for the cell's size."], "on_the_method": {"known_error": "This sort of defect wasn't checked systematically, but donors' levels deeper than 0.1 eV were 0.4 eV from measured ones on average, and anion vacancies' 0.2 eV."}}, "run_times": {"this_property": ["Our DFT code, r²SCAN DFPT permittivity and Born charges with their ground state (11 atoms, 98 k-points, further k-points of its own for the field's response): 61 s on 16 vCPUs (AMD EPYC).", "Our DFT code, RPA@r²SCAN dielectric matrix at one q-point with its ground state (11 atoms, 4 k-points, 1,157 empty bands, 150 eV screening cutoff): 19 s on 16 vCPUs (Intel Xeon).", "Our DFT code, DD-RSH-CAM single point (11 atoms, 4×4×4 k-mesh): 3.2 min on 16 vCPUs (Intel Xeon).", "Our DFT code, r²SCAN single point, 2 runs (11 atoms): 11 s (50 k-points) and 24 s (162 k-points) on 4 vCPUs (AMD EPYC).", "Our DFT code, r²SCAN single point with band energies, 4 runs (11 atoms): from 11 s (50 k-points, bands at 3 k-points) to 28 s (81 k-points, bands at 4 k-points) on 4 vCPUs, summing to 77 s.", "Our DFT code, HSE06 single point (11 atoms, 4×4×4 k-mesh): 53 s on 16 vCPUs (AMD EPYC).", "Our DFT code, r²SCAN DFPT Γ-point phonons, permittivity and Born charges with their ground state (11 atoms, 98 k-points, further k-points of its own for the field's response): 72 s on 16 vCPUs (AMD EPYC).", "pydefect, finite-size charge corrections, 29 runs: 2 to 4 s each on 4 vCPUs, summing to 73 s.", "Its runs, timed or not, include those on the perfect crystal, and the semilocal search for the defect's structures."]}}